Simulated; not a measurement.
{"series": "Hf0.25Zr0.75O2 with 2 X on cation sites, in a cell of 32 formula units, stress-free", "what_changes": "the element X", "about": "These values are gathered from the members' own records, and the series may have further members that aren't given here. A pair of members is compared in the methods that have both. The methods disagree on it if two put it in opposite orders, each by more than any stated margin, and it's otherwise too close to tell if one is within that margin. Signs are counted likewise. A percentage is null where the mean size is within the margin. Agreement between methods doesn't show that they're right.", "quantities": [{"quantity": "the monoclinic (P2₁/c) phase's energy over the polar phase's, in meV per formula unit", "methods_and_checks": ["DFT, from structures that the learned potential PET-MAD proposed. Each semilocal functional has its own relaxations, and any other method is a single point on those of r²SCAN+rVV10. The nearest checks against measurements follow, for r²SCAN+rVV10. The tetragonal phase's energy over the monoclinic's at 0 K, against the heats of that change in hot HfO2 and ZrO2: 28% too high on 2 values (mark 30%); the change is 98% off. This missed our marks. Whether the dopants with which one lab found a high remanent polarisation (Y, La, Sr, Ba, Nd, Sm and Er) favour polar over monoclinic HfO2, at 6.25%, more than those with a low one (Al, Ga, In, Mg, Co and Ni): 42 of 42 pairs go the right way. This met our marks. The order within either group wasn't tested. Which way HfO2's phases move with more Y, Sr, Ba, Mg or Ce, against experiment: 5 of 6 go the right way. This met our marks. The wrong one is Mg's."], "members": [{"member": "Si", "note": "Its own record lists a doubt. Of two searches for the stress-free polar phase, before any neutral vacancy was added, the less distorted cell was kept, which lay 21% of the way to another phase or variant. The other, at 35%, was 6 meV per formula unit lower in r²SCAN+rVV10.", "r²SCAN+rVV10": -33.0, "r²SCAN": -51.0, "PBEsol": -43.9, "LDA": -29.6, "HSE06": -65.1}, {"member": "Ge", "r²SCAN+rVV10": -30.9, "r²SCAN": -45.4, "PBEsol": -48.4, "LDA": -37.5, "HSE06": -58.4}, {"member": "Ce", "r²SCAN+rVV10": -22.3, "r²SCAN": -39.1, "PBEsol": -41.1, "LDA": -27.2, "HSE06": -51.3}, {"member": "Ti", "r²SCAN+rVV10": -39.3, "r²SCAN": -54.9, "PBEsol": -57.6, "LDA": -45.2, "HSE06": -66.3}], "agreement": {"margin": 2.0, "all methods": {"on_each_member's_sign": {"agree": 4, "disagree": 0}, "on_each_pair's_order": {"agree": 4, "disagree": 1, "too_close_to_tell": 1}}, "r²SCAN against r²SCAN+rVV10": {"on_each_member's_sign": {"agree": 4, "disagree": 0}, "on_each_pair's_order": {"agree": 6, "disagree": 0}, "mean_difference": -16.2, "mean_absolute_difference_as_percent_of_the_mean_size": 51.7, "mean_absolute_difference_in_changes_between_members_as_percent_of_their_mean_size": 22.0}, "PBEsol against r²SCAN+rVV10": {"on_each_member's_sign": {"agree": 4, "disagree": 0}, "on_each_pair's_order": {"agree": 5, "disagree": 1}, "mean_difference": -16.4, "mean_absolute_difference_as_percent_of_the_mean_size": 52.2, "mean_absolute_difference_in_changes_between_members_as_percent_of_their_mean_size": 46.1}, "LDA against r²SCAN+rVV10": {"on_each_member's_sign": {"agree": 4, "disagree": 0}, "on_each_pair's_order": {"agree": 5, "disagree": 1}, "mean_difference": -3.5, "mean_absolute_difference_as_percent_of_the_mean_size": 16.6, "mean_absolute_difference_in_changes_between_members_as_percent_of_their_mean_size": 58.4}, "HSE06 against r²SCAN+rVV10": {"on_each_member's_sign": {"agree": 4, "disagree": 0}, "on_each_pair's_order": {"agree": 5, "disagree": 0, "too_close_to_tell": 1}, "mean_difference": -28.9, "mean_absolute_difference_as_percent_of_the_mean_size": 92.1, "mean_absolute_difference_in_changes_between_members_as_percent_of_their_mean_size": 31.6}}}, {"quantity": "the tetragonal (P4₂/nmc) phase's energy over the polar phase's, in meV per formula unit", "methods_and_checks": ["DFT, from structures that the learned potential PET-MAD proposed. Each semilocal functional has its own relaxations, and any other method is a single point on those of r²SCAN+rVV10. The nearest checks against measurements follow, for r²SCAN+rVV10. The tetragonal phase's energy over the monoclinic's at 0 K, against the heats of that change in hot HfO2 and ZrO2: 28% too high on 2 values (mark 30%); the change is 98% off. This missed our marks. Whether the dopants with which one lab found a high remanent polarisation (Y, La, Sr, Ba, Nd, Sm and Er) favour polar over monoclinic HfO2, at 6.25%, more than those with a low one (Al, Ga, In, Mg, Co and Ni): 42 of 42 pairs go the right way. This met our marks. The order within either group wasn't tested. Which way HfO2's phases move with more Y, Sr, Ba, Mg or Ce, against experiment: 5 of 6 go the right way. This met our marks. The wrong one is Mg's."], "members": [{"member": "Si", "note": "Its own record lists a doubt. Of two searches for the stress-free polar phase, before any neutral vacancy was added, the less distorted cell was kept, which lay 21% of the way to another phase or variant. The other, at 35%, was 6 meV per formula unit lower in r²SCAN+rVV10.", "r²SCAN+rVV10": -35.7, "r²SCAN": -33.6, "PBEsol": -25.6, "LDA": -36.3, "HSE06": -31.4}, {"member": "Ge", "r²SCAN+rVV10": -8.6, "r²SCAN": -4.6, "PBEsol": -5.2, "LDA": -19.7, "HSE06": -5.7}, {"member": "Ce", "r²SCAN+rVV10": 27.8, "r²SCAN": 32.0, "PBEsol": 24.6, "LDA": 8.5, "HSE06": 31.9}, {"member": "Ti", "r²SCAN+rVV10": 29.4, "r²SCAN": 30.0, "PBEsol": 29.5, "LDA": 20.6, "HSE06": 28.5}], "agreement": {"margin": 2.0, "all methods": {"on_each_member's_sign": {"agree": 4, "disagree": 0}, "on_each_pair's_order": {"agree": 5, "disagree": 1}}, "r²SCAN against r²SCAN+rVV10": {"on_each_member's_sign": {"agree": 4, "disagree": 0}, "on_each_pair's_order": {"agree": 5, "disagree": 0, "too_close_to_tell": 1}, "mean_difference": 2.73, "mean_absolute_difference_as_percent_of_the_mean_size": 10.7, "mean_absolute_difference_in_changes_between_members_as_percent_of_their_mean_size": 5.5}, "PBEsol against r²SCAN+rVV10": {"on_each_member's_sign": {"agree": 4, "disagree": 0}, "on_each_pair's_order": {"agree": 5, "disagree": 0, "too_close_to_tell": 1}, "mean_difference": 2.6, "mean_absolute_difference_as_percent_of_the_mean_size": 16.6, "mean_absolute_difference_in_changes_between_members_as_percent_of_their_mean_size": 18.6}, "LDA against r²SCAN+rVV10": {"on_each_member's_sign": {"agree": 4, "disagree": 0}, "on_each_pair's_order": {"agree": 5, "disagree": 0, "too_close_to_tell": 1}, "mean_difference": -9.95, "mean_absolute_difference_as_percent_of_the_mean_size": 39.2, "mean_absolute_difference_in_changes_between_members_as_percent_of_their_mean_size": 25.2}, "HSE06 against r²SCAN+rVV10": {"on_each_member's_sign": {"agree": 4, "disagree": 0}, "on_each_pair's_order": {"agree": 5, "disagree": 0, "too_close_to_tell": 1}, "mean_difference": 2.6, "mean_absolute_difference_as_percent_of_the_mean_size": 12.0, "mean_absolute_difference_in_changes_between_members_as_percent_of_their_mean_size": 7.3}}}, {"quantity": "the polar phase's gap, in eV", "methods_and_checks": ["DFT, from structures that the learned potential PET-MAD proposed. Each semilocal functional has its own relaxations, and any other method is a single point on those of r²SCAN+rVV10. The gap counts a defect's level. The nearest checks against measurements follow. The HSE06 gap, against a film of Hf0.5Zr0.5O2: 6% too high on 1 value (mark 10%). This met our marks."], "members": [{"member": "Si", "note": "Its own record lists a doubt. Of two searches for the stress-free polar phase, before any neutral vacancy was added, the less distorted cell was kept, which lay 21% of the way to another phase or variant. The other, at 35%, was 6 meV per formula unit lower in r²SCAN+rVV10.", "r²SCAN+rVV10": 4.42, "r²SCAN": 4.44, "PBEsol": 3.89, "LDA": 3.88, "HSE06": 5.56}, {"member": "Ge", "r²SCAN+rVV10": 4.34, "r²SCAN": 4.37, "PBEsol": 3.69, "LDA": 3.7, "HSE06": 5.48}, {"member": "Ce", "r²SCAN+rVV10": 2.38, "r²SCAN": 2.33, "PBEsol": 2.1, "LDA": 2.16, "HSE06": 4.0}, {"member": "Ti", "r²SCAN+rVV10": 3.41, "r²SCAN": 3.41, "PBEsol": 3.03, "LDA": 3.04, "HSE06": 4.68}], "agreement": {"margin": 0.03, "all methods": {"on_each_member's_sign": {"agree": 4, "disagree": 0}, "on_each_pair's_order": {"agree": 6, "disagree": 0}}, "r²SCAN against r²SCAN+rVV10": {"on_each_member's_sign": {"agree": 4, "disagree": 0}, "on_each_pair's_order": {"agree": 6, "disagree": 0}, "mean_difference": 0.0, "mean_absolute_difference_as_percent_of_the_mean_size": 0.7, "mean_absolute_difference_in_changes_between_members_as_percent_of_their_mean_size": 3.7}, "PBEsol against r²SCAN+rVV10": {"on_each_member's_sign": {"agree": 4, "disagree": 0}, "on_each_pair's_order": {"agree": 6, "disagree": 0}, "mean_difference": -0.46, "mean_absolute_difference_as_percent_of_the_mean_size": 12.6, "mean_absolute_difference_in_changes_between_members_as_percent_of_their_mean_size": 17.9}, "LDA against r²SCAN+rVV10": {"on_each_member's_sign": {"agree": 4, "disagree": 0}, "on_each_pair's_order": {"agree": 6, "disagree": 0}, "mean_difference": -0.442, "mean_absolute_difference_as_percent_of_the_mean_size": 12.2, "mean_absolute_difference_in_changes_between_members_as_percent_of_their_mean_size": 20.3}, "HSE06 against r²SCAN+rVV10": {"on_each_member's_sign": {"agree": 4, "disagree": 0}, "on_each_pair's_order": {"agree": 6, "disagree": 0}, "mean_difference": 1.29, "mean_absolute_difference_as_percent_of_the_mean_size": 35.5, "mean_absolute_difference_in_changes_between_members_as_percent_of_their_mean_size": 22.3}}}, {"quantity": "the barrier to uniform reversal by the tetragonal structure, in meV per formula unit", "methods_and_checks": ["DFT, from structures that the learned potential PET-MAD proposed. Each semilocal functional has its own relaxations, and any other method is a single point on those of r²SCAN+rVV10. A barrier is its top over the starting state, so it leaves out the larger climb from any lower structure on the way. Barriers have no measured values. The nearest checks against measurements follow, for r²SCAN+rVV10. The steepest slope of a uniform reversal's energy against its polarisation, on the route where it's least, against the coercive fields along c of (111) HfO2 films with Ce, Y or Zr: 7.7 times as large on 5 values (mark 50%). This missed our marks. Films switch by nuclei and moving walls."], "members": [{"member": "Si", "note": "Its own record lists a doubt. Of two searches for the stress-free polar phase, before any neutral vacancy was added, the less distorted cell was kept, which lay 21% of the way to another phase or variant. The other, at 35%, was 6 meV per formula unit lower in r²SCAN+rVV10. In r²SCAN+rVV10 the band by the tetragonal structure passes through a structure 36 meV per formula unit below both polar states. The barrier that is given counts from the start, and the climb out of that structure is larger.", "r²SCAN+rVV10": 17.7, "r²SCAN": 15.6, "PBEsol": 21.3, "LDA": 23.5, "HSE06": 15.4}, {"member": "Ge", "r²SCAN+rVV10": 23.1, "r²SCAN": 21.1, "PBEsol": 24.5, "LDA": 25.6, "HSE06": 19.5}, {"member": "Ce", "r²SCAN+rVV10": 40.6, "r²SCAN": 40.1, "PBEsol": 38.0, "LDA": 34.4, "HSE06": 39.5}, {"member": "Ti", "r²SCAN+rVV10": 45.6, "r²SCAN": 43.6, "PBEsol": 44.9, "LDA": 45.1, "HSE06": 41.8}], "agreement": {"margin": 2.0, "all methods": {"on_each_member's_sign": {"agree": 4, "disagree": 0}, "on_each_pair's_order": {"agree": 6, "disagree": 0}}, "r²SCAN against r²SCAN+rVV10": {"on_each_member's_sign": {"agree": 4, "disagree": 0}, "on_each_pair's_order": {"agree": 6, "disagree": 0}, "mean_difference": -1.65, "mean_absolute_difference_as_percent_of_the_mean_size": 5.2, "mean_absolute_difference_in_changes_between_members_as_percent_of_their_mean_size": 4.7}, "PBEsol against r²SCAN+rVV10": {"on_each_member's_sign": {"agree": 4, "disagree": 0}, "on_each_pair's_order": {"agree": 6, "disagree": 0}, "mean_difference": 0.425, "mean_absolute_difference_as_percent_of_the_mean_size": 6.5, "mean_absolute_difference_in_changes_between_members_as_percent_of_their_mean_size": 20.5}, "LDA against r²SCAN+rVV10": {"on_each_member's_sign": {"agree": 4, "disagree": 0}, "on_each_pair's_order": {"agree": 6, "disagree": 0}, "mean_difference": 0.4, "mean_absolute_difference_as_percent_of_the_mean_size": 11.8, "mean_absolute_difference_in_changes_between_members_as_percent_of_their_mean_size": 38.5}, "HSE06 against r²SCAN+rVV10": {"on_each_member's_sign": {"agree": 4, "disagree": 0}, "on_each_pair's_order": {"agree": 6, "disagree": 0}, "mean_difference": -2.7, "mean_absolute_difference_as_percent_of_the_mean_size": 8.5, "mean_absolute_difference_in_changes_between_members_as_percent_of_their_mean_size": 9.3}}}, {"quantity": "the barrier to uniform reversal across the cation planes, in meV per formula unit", "methods_and_checks": ["DFT, from structures that the learned potential PET-MAD proposed. Each semilocal functional has its own relaxations, and any other method is a single point on those of r²SCAN+rVV10. A barrier is its top over the starting state, so it leaves out the larger climb from any lower structure on the way. Barriers have no measured values. The nearest checks against measurements follow, for r²SCAN+rVV10. The steepest slope of a uniform reversal's energy against its polarisation, on the route where it's least, against the coercive fields along c of (111) HfO2 films with Ce, Y or Zr: 7.7 times as large on 5 values (mark 50%). This missed our marks. Films switch by nuclei and moving walls."], "members": [{"member": "Si", "note": "Its own record lists a doubt. Of two searches for the stress-free polar phase, before any neutral vacancy was added, the less distorted cell was kept, which lay 21% of the way to another phase or variant. The other, at 35%, was 6 meV per formula unit lower in r²SCAN+rVV10.", "r²SCAN+rVV10": 167.1, "r²SCAN": 175.7, "PBEsol": 170.2, "LDA": 170.5, "HSE06": 192.9}, {"member": "Ge", "r²SCAN+rVV10": 150.7, "r²SCAN": 168.2, "PBEsol": 150.1, "LDA": 142.2, "HSE06": 189.6}, {"member": "Ce", "r²SCAN+rVV10": 136.6, "r²SCAN": 149.5, "PBEsol": 141.3, "LDA": 138.1, "HSE06": 169.7}, {"member": "Ti", "r²SCAN+rVV10": 125.9, "r²SCAN": 139.4, "PBEsol": 129.4, "LDA": 125.5, "HSE06": 157.8}], "agreement": {"margin": 2.0, "all methods": {"on_each_member's_sign": {"agree": 4, "disagree": 0}, "on_each_pair's_order": {"agree": 6, "disagree": 0}}, "r²SCAN against r²SCAN+rVV10": {"on_each_member's_sign": {"agree": 4, "disagree": 0}, "on_each_pair's_order": {"agree": 6, "disagree": 0}, "mean_difference": 13.1, "mean_absolute_difference_as_percent_of_the_mean_size": 9.0, "mean_absolute_difference_in_changes_between_members_as_percent_of_their_mean_size": 19.8}, "PBEsol against r²SCAN+rVV10": {"on_each_member's_sign": {"agree": 4, "disagree": 0}, "on_each_pair's_order": {"agree": 6, "disagree": 0}, "mean_difference": 2.68, "mean_absolute_difference_as_percent_of_the_mean_size": 2.1, "mean_absolute_difference_in_changes_between_members_as_percent_of_their_mean_size": 11.8}, "LDA against r²SCAN+rVV10": {"on_each_member's_sign": {"agree": 4, "disagree": 0}, "on_each_pair's_order": {"agree": 6, "disagree": 0}, "mean_difference": -1.0, "mean_absolute_difference_as_percent_of_the_mean_size": 2.4, "mean_absolute_difference_in_changes_between_members_as_percent_of_their_mean_size": 27.3}, "HSE06 against r²SCAN+rVV10": {"on_each_member's_sign": {"agree": 4, "disagree": 0}, "on_each_pair's_order": {"agree": 6, "disagree": 0}, "mean_difference": 32.4, "mean_absolute_difference_as_percent_of_the_mean_size": 22.4, "mean_absolute_difference_in_changes_between_members_as_percent_of_their_mean_size": 29.4}}}, {"quantity": "the barrier on the lowest free path found, in meV per formula unit", "methods_and_checks": ["DFT, from structures that the learned potential PET-MAD proposed. Each semilocal functional has its own relaxations, and any other method is a single point on those of r²SCAN+rVV10. A barrier is its top over the starting state, so it leaves out the larger climb from any lower structure on the way. On a free path the rows of atoms needn't reverse in step, so its barrier depends on the cell's size. The main method is r²SCAN+rVV10. The other methods have only the saddle that is highest in the main one. Barriers have no measured values. The nearest checks against measurements follow, for r²SCAN+rVV10. The steepest slope of a uniform reversal's energy against its polarisation, on the route where it's least, against the coercive fields along c of (111) HfO2 films with Ce, Y or Zr: 7.7 times as large on 5 values (mark 50%). This missed our marks. Films switch by nuclei and moving walls."], "members": [{"member": "Si", "note": "Its own record lists a doubt. Of two searches for the stress-free polar phase, before any neutral vacancy was added, the less distorted cell was kept, which lay 21% of the way to another phase or variant. The other, at 35%, was 6 meV per formula unit lower in r²SCAN+rVV10. In PET-MAD the free path passes through a structure 26 meV per formula unit below both polar states. The barrier that is given counts from the start, and the climb out of that structure is larger.", "r²SCAN+rVV10": 2.8, "r²SCAN": 1.9, "PBEsol": 4.5, "LDA": 6.0, "HSE06": 1.3}, {"member": "Ge", "note": "No value, for a reason that its own record gives."}, {"member": "Ce", "note": "Its rows are in step at its top.", "r²SCAN+rVV10": 38.9, "r²SCAN": 38.6, "PBEsol": 36.3, "LDA": 31.9, "HSE06": 38.3}, {"member": "Ti", "note": "Its own record lists a doubt. The free path's top lies at 1.77 eV a cell in PET-MAD and 1.15 in r²SCAN+rVV10, where an atom has moved 0.54 Å from the path. So the search is a poor guide here, and it wasn't tested that this saddle still joins the two states.", "r²SCAN": 33.2, "PBEsol": 36.7, "LDA": 37.1, "HSE06": 31.3}]}, {"quantity": "the polarisation that reverses by the tetragonal structure, in μC/cm²", "methods_and_checks": ["DFT, from structures that the learned potential PET-MAD proposed. Each semilocal functional has its own relaxations, and any other method is a single point on those of r²SCAN+rVV10. The nearest checks against measurements follow, for r²SCAN+rVV10. The polarisation by the tetragonal route, against spontaneous ones inferred from Y-doped HfO2 films: 12% off on 3 values (mark 20%). This met our marks. That polarisation, against √3 times the remanent one of (111) HfO2 films with Ce, Y or Zr: 2.1 times as large on 5 values (mark 20%); the changes are 46% off; 2 of 2 go the right way. This missed our marks. A remanent value counts only the part of a film that is polar and switches."], "members": [{"member": "Si", "note": "Its own record lists a doubt. Of two searches for the stress-free polar phase, before any neutral vacancy was added, the less distorted cell was kept, which lay 21% of the way to another phase or variant. The other, at 35%, was 6 meV per formula unit lower in r²SCAN+rVV10.", "r²SCAN+rVV10": 40.0, "r²SCAN": 37.4, "PBEsol": 41.7, "LDA": 44.8}, {"member": "Ge", "r²SCAN+rVV10": 44.1, "r²SCAN": 41.3, "PBEsol": 45.6, "LDA": 48.5}, {"member": "Ce", "r²SCAN+rVV10": 51.3, "r²SCAN": 49.3, "PBEsol": 51.8, "LDA": 53.6}, {"member": "Ti", "r²SCAN+rVV10": 53.2, "r²SCAN": 50.0, "PBEsol": 54.1, "LDA": 57.0}], "agreement": {"margin": 0.3, "all methods": {"on_each_member's_sign": {"agree": 4, "disagree": 0}, "on_each_pair's_order": {"agree": 6, "disagree": 0}}, "r²SCAN against r²SCAN+rVV10": {"on_each_member's_sign": {"agree": 4, "disagree": 0}, "on_each_pair's_order": {"agree": 6, "disagree": 0}, "mean_difference": -2.65, "mean_absolute_difference_as_percent_of_the_mean_size": 5.6, "mean_absolute_difference_in_changes_between_members_as_percent_of_their_mean_size": 8.1}, "PBEsol against r²SCAN+rVV10": {"on_each_member's_sign": {"agree": 4, "disagree": 0}, "on_each_pair's_order": {"agree": 6, "disagree": 0}, "mean_difference": 1.15, "mean_absolute_difference_as_percent_of_the_mean_size": 2.4, "mean_absolute_difference_in_changes_between_members_as_percent_of_their_mean_size": 9.0}, "LDA against r²SCAN+rVV10": {"on_each_member's_sign": {"agree": 4, "disagree": 0}, "on_each_pair's_order": {"agree": 6, "disagree": 0}, "mean_difference": 3.82, "mean_absolute_difference_as_percent_of_the_mean_size": 8.1, "mean_absolute_difference_in_changes_between_members_as_percent_of_their_mean_size": 17.3}}}, {"quantity": "the polarisation that reverses across the cation planes, in μC/cm²", "methods_and_checks": ["DFT, from structures that the learned potential PET-MAD proposed. Each semilocal functional has its own relaxations, and any other method is a single point on those of r²SCAN+rVV10. The nearest checks against measurements follow, for r²SCAN+rVV10. The polarisation by the tetragonal route, against spontaneous ones inferred from Y-doped HfO2 films: 12% off on 3 values (mark 20%). This met our marks. That polarisation, against √3 times the remanent one of (111) HfO2 films with Ce, Y or Zr: 2.1 times as large on 5 values (mark 20%); the changes are 46% off; 2 of 2 go the right way. This missed our marks. A remanent value counts only the part of a film that is polar and switches."], "members": [{"member": "Si", "note": "Its own record lists a doubt. Of two searches for the stress-free polar phase, before any neutral vacancy was added, the less distorted cell was kept, which lay 21% of the way to another phase or variant. The other, at 35%, was 6 meV per formula unit lower in r²SCAN+rVV10.", "r²SCAN+rVV10": 82.1, "r²SCAN": 84.0, "PBEsol": 80.8, "LDA": 80.1}, {"member": "Ge", "r²SCAN+rVV10": 77.2, "r²SCAN": 79.3, "PBEsol": 76.0, "LDA": 75.3}, {"member": "Ce", "r²SCAN+rVV10": 68.2, "r²SCAN": 69.6, "PBEsol": 68.3, "LDA": 68.3}, {"member": "Ti", "r²SCAN+rVV10": 68.4, "r²SCAN": 70.8, "PBEsol": 67.9, "LDA": 66.9}], "agreement": {"margin": 0.3, "all methods": {"on_each_member's_sign": {"agree": 4, "disagree": 0}, "on_each_pair's_order": {"agree": 5, "disagree": 1}}, "r²SCAN against r²SCAN+rVV10": {"on_each_member's_sign": {"agree": 4, "disagree": 0}, "on_each_pair's_order": {"agree": 5, "disagree": 0, "too_close_to_tell": 1}, "mean_difference": 1.95, "mean_absolute_difference_as_percent_of_the_mean_size": 2.6, "mean_absolute_difference_in_changes_between_members_as_percent_of_their_mean_size": 6.3}, "PBEsol against r²SCAN+rVV10": {"on_each_member's_sign": {"agree": 4, "disagree": 0}, "on_each_pair's_order": {"agree": 5, "disagree": 0, "too_close_to_tell": 1}, "mean_difference": -0.725, "mean_absolute_difference_as_percent_of_the_mean_size": 1.0, "mean_absolute_difference_in_changes_between_members_as_percent_of_their_mean_size": 9.7}, "LDA against r²SCAN+rVV10": {"on_each_member's_sign": {"agree": 4, "disagree": 0}, "on_each_pair's_order": {"agree": 5, "disagree": 0, "too_close_to_tell": 1}, "mean_difference": -1.33, "mean_absolute_difference_as_percent_of_the_mean_size": 1.9, "mean_absolute_difference_in_changes_between_members_as_percent_of_their_mean_size": 13.3}}}]}